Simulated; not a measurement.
{"property": "hyperfine couplings of a paramagnetic defect, as ESR and ENDOR would see them", "host": "wurtzite GaN", "formula": "GaN", "defect": "As on a site of N next to Mn on a site of Ga", "symbol": "As_N–Mn_Ga", "charge": 1, "spin_S": "3/2", "method": "Every coupling is calculated by DFT, and not measured, in the plane-wave PAW program VASP 6.6.1 (a patched build), with the tensors as in Szász, Hornos, Marsman and Gali (Phys. Rev. B 88, 075202). Each is under its method's name: the screened hybrid HSE06; DD-PBE0, an unscreened hybrid with a share of 1/ε∞ = 0.184 of exact exchange (with ε∞ from r²SCAN in our DFT code); the meta-GGA r²SCAN; or the GGA PBEsol. With less exact exchange a trapped carrier tends to spread further. The cell has 156 sites, on r²SCAN's lattice from our DFT code, with the Γ point alone, a cutoff of 405 eV and the PAW files As_GW, Ga_d_GW, Mn_pv and N. The starting structure and the spin came from an earlier search over sites, shapes and spins, in r²SCAN and HSE06 in our DFT code. HSE06 relaxed it at that spin, aiming at forces under 0.05 eV/Å. Each method was then made self-consistent at that one structure and spin, from HSE06's orbitals. To show the one k-point's error, which is probably smaller in the hybrids, PBEsol was also run on a 2×2×2 Monkhorst–Pack mesh. The contact term includes VASP's perturbative term for the core's polarisation at Mn and N, which VASP finds with a GGA's potential in every method. It leaves out the frozen core's polarisation at As and Ga. No zero-field splitting is given, since this method can't give one for spins on heavier atoms or on separate anions. The calculation is scalar-relativistic, with no spin–orbit coupling, and so has no g shift and no orbital term. It has no vibrations either. Nuclear spins, moments and abundances are from EasySpin's table, after Stone (IAEA INDC(NDS)-0658 and 0650).", "lab_check": "For transition-metal guests' own nuclei, the method missed its check against 28 measured couplings: HSE06's median error in a coupling's size was 39%, with 8 within 30%. DD-PBE0's was 39%, r²SCAN's 51% and PBEsol's 48%. Even the 16 d³ and d⁵ ions of V to Fe, which have little orbital moment, were all too small in size in HSE06, by 30 to 57%. The 5 d⁷ and d⁸ ions of Co, Ni and Cu, whose orbital term is left out, were all too large, by 15 to 216%. For nuclei other than transition-metal guests' own, the method passed its check against 73 measured couplings of 45 centres: HSE06's median error in a coupling's size was 7%, with 65 within 30%. DD-PBE0's was 7%, r²SCAN's 10% and PBEsol's 19%. HSE06's median error in 16 measured quadrupole couplings' sizes was 8%, and 58 of 71 centres had the point group of their source's model. Signs weren't checked, and many of the measured values were read from abstracts or from others' tables. Another 8 measured centres have no finished calculation.", "known_error": "In tests in HSE06 on a few centres, the largest coupling of the atom with the most spin changed by up to 7% in a cell twice as large (5 centres, in SiC, AlN, Si₃N₄ and HfO₂), by up to 3% with a higher cutoff and finer grids (9 centres), and by under 1% when relaxed further (10). In the first two of those tests, weaker couplings changed by up to 11% and 6%. All of those were at the Γ point. For five more centres in smaller cells of InGaZnO₄, In₂O₃ and ZnO, three of them at a mean-value point, the higher cutoff and finer grids changed none by over 4%. In narrower gaps the spin reaches further, and the errors are larger: for Se⁺ in Si, in PBEsol, 512 sites on a mesh changed the nearest Si's coupling by about 20%, and a weaker one by over a factor of two. Each PAW file was tested on a few small radicals or free ions, against all-electron X2C in PySCF in the same functional, with the coupling's operator by our own code. Each isotope below has VASP's error in a for the worst test with s-like spin, and for the worst with pure p or d spin, whose a comes from polarisation alone, where there was such a test. Those errors are percentages of the all-electron HSE06 value, and a positive one lies on the side away from zero. With p or d spin, much of r²SCAN's and PBEsol's difference from HSE06 in a is this error in the core's treatment, so b and the atoms' spins compare the functionals more fairly. The field gradients weren't tested in that way. Quadrupole couplings of B, Zn, Ga, Ge and In may be somewhat off. Searching 61 defects again, with three times the random moves, found a lower state at 7 of their 183 stable charges (4%).", "definitions": "Couplings are for H = S·A·I, with the state's whole spin S, and include the sign of the isotope's magnetic moment. The isotropic part a is the contact term. The axial part b is half of the dipolar principal value of largest size, so an axial tensor has a + 2b along its axis and a − b across it. At g = 2, 28.0 MHz splits a line by 1 mT. Vzz is the electric field gradient's principal value of largest size, and η is |Vxx − Vyy|/|Vzz|. In the methods other than HSE06, b and Vzz are from the principal values whose axes lie nearest to HSE06's. An atom's spin is the net spin, in electrons, of all the space that is nearer to it than to any other atom, so a vacancy's is shared among its neighbours. The parts by angular momentum are those within its PAW sphere, which misses much of a diffuse orbital and can take in some of a neighbour's. Places are in Å from the defect's middle. They and the axes are in the Cartesian frame of the primitive cell below. A small v is a vacancy.", "notes": ["Spin lies in the d shell of Mn. Except in high-spin d⁵ and octahedral d³, the missing orbital term can change its couplings by up to a factor of three, or even their sign."], "structure_in_HSE06": {"in_words": "One As lies on a 4-fold site of N, with 1 Mn at 2.28 Å and 3 Ga at 2.30 to 2.31 Å. One Mn lies 0.54 Å from a 4-fold site of Ga, with 3 N at 1.89 to 1.90 Å and 1 As at 2.28 Å. Those two atoms are 2.28 Å apart.", "atoms_as_element_x_y_z_spin": ["As 0.02 0.01 1.14 -0.20", "Mn -0.02 -0.01 -1.14 3.24", "N 0.09 -1.89 -1.30 0.01", "N -1.60 1.03 -1.30 0.01", "N 1.62 0.94 -1.28 -0.10", "Ga 0.04 -2.10 2.05 0.00", "Ga -1.80 1.09 2.05 0.00", "Ga 1.86 1.07 2.06 0.00", "N 0.02 0.02 -3.79 0.01"]}, "spin_on_all_atoms_by_element": {"HSE06": {"As": -0.2, "Ga": 0.07, "Mn": 3.24, "N": -0.11}, "DD-PBE0": {"As": -0.16, "Ga": 0.08, "Mn": 3.1, "N": -0.02}, "r²SCAN": {"As": -0.13, "Ga": 0.1, "Mn": 2.97, "N": 0.06}, "PBEsol": {"As": -0.07, "Ga": 0.13, "Mn": 2.73, "N": 0.21}, "PBEsol on the mesh": {"As": -0.07, "Ga": 0.13, "Mn": 2.73, "N": 0.21}}, "isotopes": {"⁷⁵As": {"I": "3/2", "γ/2π_MHz/T": 7.315, "Q_barn": 0.314, "natural_abundance_percent": 100.0, "tests_on_radicals": {"with s-like spin": {"all_electron_a_in_HSE06_MHz": 1127, "VASP's_error_percent": {"HSE06": 2, "r²SCAN": -3, "PBEsol": 3}}, "with pure p spin": {"all_electron_a_in_HSE06_MHz": -25.0, "VASP's_error_percent": {"HSE06": 43, "r²SCAN": 218, "PBEsol": -30}}, "VASP's_error_in_b_in_HSE06_percent": 1}}, "⁵⁵Mn": {"I": "5/2", "γ/2π_MHz/T": 10.529, "Q_barn": 0.33, "natural_abundance_percent": 100.0, "tests_on_radicals": {"with pure d spin": {"all_electron_a_in_HSE06_MHz": -291, "VASP's_error_percent": {"HSE06": -9, "r²SCAN": 13, "PBEsol": 0}}}}, "⁶⁹Ga": {"I": "3/2", "γ/2π_MHz/T": 10.248, "Q_barn": 0.171, "natural_abundance_percent": 60.108, "tests_on_radicals": {"with s-like spin": {"all_electron_a_in_HSE06_MHz": 1783, "VASP's_error_percent": {"HSE06": -1, "r²SCAN": -3, "PBEsol": 0}}, "with pure p spin": {"all_electron_a_in_HSE06_MHz": -310, "VASP's_error_percent": {"HSE06": 22, "r²SCAN": 31, "PBEsol": 5}}, "VASP's_error_in_b_in_HSE06_percent": -2}}, "¹⁴N": {"I": "1", "γ/2π_MHz/T": 3.078, "Q_barn": 0.02044, "natural_abundance_percent": 99.632, "tests_on_radicals": {"with s-like spin": {"all_electron_a_in_HSE06_MHz": 127, "VASP's_error_percent": {"HSE06": 2, "r²SCAN": 13, "PBEsol": 5}}, "with pure p spin": {"all_electron_a_in_HSE06_MHz": 26.2, "VASP's_error_percent": {"HSE06": 6, "r²SCAN": 67, "PBEsol": 22}}, "VASP's_error_in_b_in_HSE06_percent": 3}}}, "about_the_shells": "No symmetry was imposed on the runs. The approximate point group has those of the crystal's operations that keep the nearby atoms within 0.07 Å (0.2 Å in a flexible network, if its bonds match), and the main spins and their couplings within 15%, in HSE06 or on a mesh if one was run. Spins and tensors are averaged over it, since the supercell and its k-point often have less symmetry than the defect. Where they split like nuclei by more than that, the group found is too low. A shell is the nuclei of one element that lie about as far from the defect's middle and whose principal values match within about 5% of the largest, by symmetry or by chance. Its values are their mean, and its place, neighbours and axis are those of one of them. Only the defect's own atoms, those with the most spin and the most strongly coupled are given, and none that lies nearly as close to the defect's image in the next cell. The values are for one frozen structure, whose spin can be gathered on fewer atoms than ESR finds. A real centre that hops or tunnels between like distortions shows their average, and one on another of the host's sites may differ.", "approximate_point_group": "Cs", "shells": [{"nucleus": "⁷⁵As", "count": 1, "role": "the defect's own", "place_Å": "0.02 0.01 1.14", "from_the_nearest_atom_with_the_most_spin_Å": 2.28, "neighbours": "1 Mn at 2.28 Å and 3 Ga at 2.30 to 2.31 Å", "spin_on_each_atom": {"HSE06": -0.198, "DD-PBE0": -0.16, "r²SCAN": -0.126, "PBEsol": -0.072, "PBEsol on the mesh": -0.071}, "spin_in_its_sphere_in_HSE06": {"s": -0.008, "p": -0.133, "d": 0.006}, "isotropic_a_MHz": {"HSE06": -35.8, "DD-PBE0": -30.0, "r²SCAN": -25.8, "PBEsol": -25.2, "PBEsol on the mesh": -24.9}, "axial_b_MHz": {"HSE06": -27.4, "DD-PBE0": -22.9, "r²SCAN": -18.5, "PBEsol": -14.4, "PBEsol on the mesh": -14.3}, "principal_values_in_HSE06_MHz": [-90.5, -11.9, -4.9], "axis_of_b_in_HSE06": "-0.06 -0.03 1.00", "quadrupole_coupling_eQVzz/h_MHz": {"HSE06": 152, "DD-PBE0": 142, "r²SCAN": 125, "PBEsol": 107, "PBEsol on the mesh": 108}, "η_in_HSE06": 0.12}, {"nucleus": "⁵⁵Mn", "count": 1, "role": "the defect's own and the one with the most spin in HSE06", "place_Å": "-0.02 -0.01 -1.14", "neighbours": "3 N at 1.89 to 1.90 Å and 1 As at 2.28 Å", "spin_on_each_atom": {"HSE06": 3.24, "DD-PBE0": 3.103, "r²SCAN": 2.971, "PBEsol": 2.733, "PBEsol on the mesh": 2.727}, "spin_in_its_sphere_in_HSE06": {"s": 0.027, "p": 0.028, "d": 3.127}, "isotropic_a_MHz": {"HSE06": -65.9, "DD-PBE0": -69.2, "r²SCAN": -42.2, "PBEsol": -71.2, "PBEsol on the mesh": -70.9}, "core's_part_of_a_in_HSE06_MHz": -264, "axial_b_MHz": {"HSE06": -7.36, "DD-PBE0": -7.4, "r²SCAN": -7.02, "PBEsol": -7.56, "PBEsol on the mesh": -7.59}, "principal_values_in_HSE06_MHz": [-80.6, -59.7, -57.4], "axis_of_b_in_HSE06": "0.79 0.46 -0.41", "quadrupole_coupling_eQVzz/h_MHz": {"HSE06": -73.8, "DD-PBE0": -74.1, "r²SCAN": -76.1, "PBEsol": -73.7, "PBEsol on the mesh": -73.4}, "η_in_HSE06": 0.63}, {"nucleus": "⁶⁹Ga", "count": 2, "place_Å": "3.22 0.00 -0.59", "from_the_nearest_atom_with_the_most_spin_Å": 3.29, "neighbours": "4 N at 1.94 to 1.98 Å", "spin_on_each_atom": {"HSE06": 0.01, "DD-PBE0": 0.01, "r²SCAN": 0.012, "PBEsol": 0.013, "PBEsol on the mesh": 0.013}, "spin_in_its_sphere_in_HSE06": {"s": 0.005, "p": 0.007}, "isotropic_a_MHz": {"HSE06": 29.4, "DD-PBE0": 29.7, "r²SCAN": 33.9, "PBEsol": 36.1, "PBEsol on the mesh": 38.3}, "axial_b_MHz": {"HSE06": 1.65, "DD-PBE0": 1.73, "r²SCAN": 1.83, "PBEsol": 1.98, "PBEsol on the mesh": 1.96}, "principal_values_in_HSE06_MHz": [32.7, 27.9, 27.6], "axis_of_b_in_HSE06": "0.88 -0.34 0.33", "quadrupole_coupling_eQVzz/h_MHz": {"HSE06": 9.54, "DD-PBE0": 9.37, "r²SCAN": 8.9, "PBEsol": 8.64, "PBEsol on the mesh": 8.61}, "η_in_HSE06": 0.69}, {"nucleus": "⁶⁹Ga", "count": 2, "place_Å": "-1.58 2.83 -0.59", "from_the_nearest_atom_with_the_most_spin_Å": 3.29, "neighbours": "4 N at 1.93 to 1.95 Å", "spin_on_each_atom": {"HSE06": 0.011, "DD-PBE0": 0.011, "r²SCAN": 0.012, "PBEsol": 0.013, "PBEsol on the mesh": 0.014}, "spin_in_its_sphere_in_HSE06": {"s": 0.004, "p": 0.006, "d": 0.002}, "isotropic_a_MHz": {"HSE06": 21.2, "DD-PBE0": 21.7, "r²SCAN": 24.0, "PBEsol": 25.9, "PBEsol on the mesh": 27.8}, "axial_b_MHz": {"HSE06": 1.58, "DD-PBE0": 1.63, "r²SCAN": 1.69, "PBEsol": 1.75, "PBEsol on the mesh": 1.74}, "principal_values_in_HSE06_MHz": [24.3, 19.9, 19.3], "axis_of_b_in_HSE06": "0.05 0.92 0.39", "quadrupole_coupling_eQVzz/h_MHz": {"HSE06": 6.22, "DD-PBE0": 6.28, "r²SCAN": 6.15, "PBEsol": 6.24, "PBEsol on the mesh": 6.18}, "η_in_HSE06": 0.91}, {"nucleus": "⁶⁹Ga", "count": 1, "place_Å": "1.66 0.96 -3.26", "from_the_nearest_atom_with_the_most_spin_Å": 2.88, "neighbours": "4 N at 1.92 to 1.98 Å", "spin_on_each_atom": {"HSE06": 0.003, "DD-PBE0": 0.004, "r²SCAN": 0.004, "PBEsol": 0.007, "PBEsol on the mesh": 0.006}, "spin_in_its_sphere_in_HSE06": {"s": 0.003, "p": 0.001}, "isotropic_a_MHz": {"HSE06": 17.7, "DD-PBE0": 17.7, "r²SCAN": 19.1, "PBEsol": 19.5, "PBEsol on the mesh": 18.7}, "axial_b_MHz": {"HSE06": 0.99, "DD-PBE0": 1.03, "r²SCAN": 1.05, "PBEsol": 1.25, "PBEsol on the mesh": 1.27}, "principal_values_in_HSE06_MHz": [19.7, 16.8, 16.7], "axis_of_b_in_HSE06": "-0.44 -0.26 0.86", "quadrupole_coupling_eQVzz/h_MHz": {"HSE06": 16.9, "DD-PBE0": 16.6, "r²SCAN": 16.0, "PBEsol": 15.6, "PBEsol on the mesh": 15.6}, "η_in_HSE06": 0.67}, {"nucleus": "⁶⁹Ga", "count": 2, "place_Å": "-1.61 0.99 -3.27", "from_the_nearest_atom_with_the_most_spin_Å": 2.84, "neighbours": "4 N at 1.91 to 1.97 Å", "spin_on_each_atom": {"HSE06": 0.004, "DD-PBE0": 0.005, "r²SCAN": 0.005, "PBEsol": 0.008, "PBEsol on the mesh": 0.008}, "spin_in_its_sphere_in_HSE06": {"s": 0.002, "p": 0.001, "d": 0.002}, "isotropic_a_MHz": {"HSE06": 13.0, "DD-PBE0": 13.5, "r²SCAN": 14.6, "PBEsol": 16.6, "PBEsol on the mesh": 16.0}, "axial_b_MHz": {"HSE06": 0.97, "DD-PBE0": 1.03, "r²SCAN": 1.03, "PBEsol": 1.26, "PBEsol on the mesh": 1.3}, "principal_values_in_HSE06_MHz": [14.9, 12.5, 11.6], "axis_of_b_in_HSE06": "0.30 -0.20 0.93", "quadrupole_coupling_eQVzz/h_MHz": {"HSE06": -15.5, "DD-PBE0": -15.4, "r²SCAN": -15.0, "PBEsol": -14.8, "PBEsol on the mesh": -14.9}, "η_in_HSE06": 0.89}, {"nucleus": "⁶⁹Ga", "count": 2, "place_Å": "-1.56 -2.75 -0.59", "from_the_nearest_atom_with_the_most_spin_Å": 3.19, "neighbours": "4 N at 1.94 to 1.99 Å", "spin_on_each_atom": {"HSE06": 0.003, "DD-PBE0": 0.004, "r²SCAN": 0.004, "PBEsol": 0.005, "PBEsol on the mesh": 0.005}, "spin_in_its_sphere_in_HSE06": {"s": 0.002, "p": 0.001}, "isotropic_a_MHz": {"HSE06": 13.5, "DD-PBE0": 13.0, "r²SCAN": 14.2, "PBEsol": 13.9, "PBEsol on the mesh": 13.0}, "axial_b_MHz": {"HSE06": 0.65, "DD-PBE0": 0.67, "r²SCAN": 0.69, "PBEsol": 0.76, "PBEsol on the mesh": 0.76}, "principal_values_in_HSE06_MHz": [14.8, 13.2, 12.5], "axis_of_b_in_HSE06": "0.45 0.89 0.00", "quadrupole_coupling_eQVzz/h_MHz": {"HSE06": 11.7, "DD-PBE0": 11.7, "r²SCAN": 11.5, "PBEsol": 11.4, "PBEsol on the mesh": 11.4}, "η_in_HSE06": 0.39}, {"nucleus": "¹⁴N", "count": 1, "place_Å": "1.62 0.94 -1.28", "from_the_nearest_atom_with_the_most_spin_Å": 1.9, "neighbours": "1 Mn at 1.90 Å and 3 Ga at 1.98 Å", "spin_on_each_atom": {"HSE06": -0.101, "DD-PBE0": -0.068, "r²SCAN": -0.036, "PBEsol": 0.008, "PBEsol on the mesh": 0.006}, "spin_in_its_sphere_in_HSE06": {"s": -0.007, "p": -0.089}, "isotropic_a_MHz": {"HSE06": -5.01, "DD-PBE0": -4.11, "r²SCAN": -2.61, "PBEsol": -2.45, "PBEsol on the mesh": -2.5}, "core's_part_of_a_in_HSE06_MHz": 2.05, "axial_b_MHz": {"HSE06": -2.81, "DD-PBE0": -2.42, "r²SCAN": -2.02, "PBEsol": -1.52, "PBEsol on the mesh": -1.51}, "principal_values_in_HSE06_MHz": [-10.6, -2.41, -1.99], "axis_of_b_in_HSE06": "0.81 0.47 -0.34", "quadrupole_coupling_eQVzz/h_MHz": {"HSE06": 1.15, "DD-PBE0": 1.05, "r²SCAN": 0.94, "PBEsol": 0.73, "PBEsol on the mesh": 0.72}, "η_in_HSE06": 0.31}], "agreement_between_methods": {"about": "Each is against HSE06. The overlap is 1 − Σ|s − s′|/Σ(|s| + |s′|) over all atoms, and is 1 where their spins are the same. The counts and the mean are over the shells above that have a principal value of 5 MHz or more in HSE06, and the mean is of the changes' sizes, in the principal value whose axis lies nearest to that of HSE06's largest.", "DD-PBE0": {"overlap_of_the_atoms'_spins": 0.96, "shells_with_the_same_sign_of_a": "8 of 8", "same_strongest_shell": false, "mean_change_in_the_largest_principal_value_percent": 6}, "r²SCAN": {"overlap_of_the_atoms'_spins": 0.92, "shells_with_the_same_sign_of_a": "8 of 8", "same_strongest_shell": true, "mean_change_in_the_largest_principal_value_percent": 19}, "PBEsol": {"overlap_of_the_atoms'_spins": 0.85, "shells_with_the_same_sign_of_a": "8 of 8", "same_strongest_shell": false, "mean_change_in_the_largest_principal_value_percent": 23}}, "host_crystal": {"space_group": "P6_3mc", "primitive_cell_Å": ["3.1839 0.0000 0.0000", "-1.5920 2.7574 0.0000", "0.0000 0.0000 5.1846"], "supercell_matrix": [[3, -1, 1], [-2, -3, 2], [1, -2, -2]], "nearest_image_Å": 12.6}, "run_times": ["a rough start in PBEsol or PBEsol+U, an HSE06 relaxation, and the couplings in HSE06 and then in the three other methods, and in PBEsol on a mesh, in VASP (156 atoms): 11,878 s on 32 vCPUs (Intel Xeon)."]}